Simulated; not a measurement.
{"material": "amorphous Si₅₁B₃₄Ge₁₅ oxide", "nominal_atomic_percent": {"B": 12.01, "Ge": 5.3, "O": 64.66, "Si": 18.02}, "how_its_cells_were_made": "The learned potential PET-MAD-S 1.6 cooled 6 melts of about 100 atoms (starting temperature 4100 to 4500 K) at 110 to 120 K/ps, with its pressure corrected to DFT's, to 45% of their starting temperature, and then to 300 K in a few ps. VASP, in r²SCAN+rVV10 without spin, then relaxed each glass's atoms and volume at 0 K. Springs kept the hot anions from pairing. So fast a quench leaves more disorder than a real glass has, and the composition may really crystallise or unmix.", "cell": "Number 1 of 6. One cell's values scatter about the glass's.", "atoms_in_the_cell": {"B": 12, "Ge": 5, "O": 64, "Si": 18}, "structure": {"method": "A learned potential's quench, last relaxed in r²SCAN+rVV10 by our DFT code.", "cubic_cell_side_angstrom": 11.255, "positions_angstrom": {"B": [[1.35, 0.39, 10.04], [0.28, 6.85, 10.85], [10.65, 2.74, 10.09], [3.95, 10.4, 7.0], [7.44, 4.78, 9.28], [5.75, 8.51, 7.25], [3.62, 8.73, 10.25], [8.98, 3.67, 2.07], [10.95, 0.99, 8.39], [5.41, 0.79, 8.0], [4.06, 4.75, 5.68], [10.79, 2.02, 1.28]], "Ge": [[1.74, 2.91, 2.55], [3.78, 4.52, 0.97], [1.68, 7.24, 8.65], [7.95, 4.33, 6.55], [1.4, 0.17, 1.5]], "O": [[2.82, 3.85, 10.93], [8.94, 3.94, 3.38], [6.42, 8.62, 8.43], [4.16, 0.35, 7.61], [8.4, 8.55, 3.72], [3.15, 5.28, 6.55], [10.57, 2.24, 5.28], [4.72, 2.19, 10.17], [11.12, 4.74, 4.58], [5.79, 7.84, 3.93], [6.69, 10.28, 4.5], [1.06, 3.68, 6.69], [7.27, 5.07, 7.95], [5.02, 9.57, 6.78], [3.91, 6.25, 0.98], [10.79, 1.87, 11.12], [7.18, 9.58, 10.66], [9.69, 6.44, 3.12], [8.77, 5.47, 5.51], [1.37, 10.81, 11.12], [1.43, 6.54, 0.26], [0.51, 0.08, 8.99], [3.07, 3.32, 8.38], [3.49, 7.84, 5.28], [2.91, 4.2, 2.44], [7.27, 1.13, 2.98], [10.28, 4.05, 10.23], [6.85, 3.69, 9.85], [0.18, 3.21, 1.79], [6.59, 9.41, 1.99], [6.72, 3.62, 5.57], [5.65, 1.3, 4.99], [4.79, 5.58, 4.88], [1.85, 10.19, 2.6], [10.36, 6.39, 0.1], [8.82, 8.34, 1.19], [1.41, 7.8, 7.04], [5.8, 7.37, 6.52], [4.6, 9.66, 10.04], [9.16, 2.3, 1.67], [1.18, 8.83, 4.73], [6.24, 0.05, 8.81], [8.76, 4.58, 1.1], [10.87, 2.29, 8.83], [10.16, 0.64, 7.32], [5.4, 3.89, 0.83], [5.83, 1.99, 7.48], [4.2, 3.38, 5.7], [8.5, 11.02, 1.09], [10.92, 8.68, 2.63], [1.63, 2.77, 4.27], [2.5, 1.52, 1.78], [11.11, 0.82, 1.96], [3.13, 8.59, 0.25], [6.9, 1.77, 0.42], [8.88, 2.97, 7.11], [3.19, 7.99, 9.17], [0.32, 7.58, 9.69], [8.28, 0.92, 5.45], [1.65, 5.5, 8.62], [2.14, 7.63, 2.52], [8.21, 5.62, 10.03], [2.21, 1.44, 9.98], [2.71, 10.04, 6.57]], "Si": [[5.98, 2.89, 10.94], [9.63, 5.2, 4.16], [1.2, 8.82, 3.12], [7.02, 0.6, 4.49], [5.57, 2.57, 5.97], [7.92, 1.19, 1.53], [2.21, 4.41, 7.56], [6.84, 9.0, 3.55], [9.41, 5.16, 10.99], [2.65, 7.26, 1.04], [9.44, 1.68, 6.29], [9.48, 7.97, 2.65], [7.78, 9.56, 0.89], [4.94, 7.18, 5.14], [3.2, 2.68, 9.86], [6.11, 9.82, 9.49], [2.23, 8.62, 5.92], [0.47, 3.36, 5.22]]}}, "density": {"method": "The volume that VASP's r²SCAN+rVV10 gave after the learned potential's quench.", "known_error": "It was 4% from the measured density (root mean square) in 45 oxide glasses and dense films.", "g_per_cm3": 2.36}, "thermal_conductivity": {"method": "Calculated by the harmonic theory of Allen and Feldman, in r²SCAN+rVV10 without spin, by our plane-wave PAW DFT code. That relaxed the cell's atoms again at its volume, to 0.003 eV/Å, and found its force constants by perturbation theory, at 500 eV and Γ. They were interpolated to 4×4×4 wavevectors, with the long-ranged forces of the Born charges. A mode's diffusivity sums its couplings to the others by the heat flux, and we gave that sum's delta function a Gaussian's standard deviation of 1.7 meV, which is four spacings of the lower half of the modes. The modes have Bose–Einstein statistics, and the structure is frozen at every temperature. Anharmonicity, the long free paths of sound waves, any electrons' heat and a film's interfaces are left out.", "known_error": "It usually reads low, and it failed its check on films. For about 55 bulk oxide glasses at room temperature, it gave a median 0.8 of the measured value, and 0.65 to 1.1 for eight in ten. About a quarter of those were measured as diffusivities, which we multiplied by our own heat capacities. For 19 oxide and nitride films the median was 0.8 too, but that range was 0.5 to 1.6, and it predicted the changes between one laboratory's films no better than assuming none. In–Zn and In–Ga–Zn oxides read 0.45 to 0.75, and no oxide of Hf or Zr could be checked. Other temperatures are nearly unchecked, and the cold values can be much lower still, as Si₃N₄'s was at 100 K.", "at_300_k_w_per_m_k": 0.698, "along_x_y_and_z_at_300_k_w_per_m_k": [0.648, 0.628, 0.817], "by_temperature_w_per_m_k": {"100 K": 0.38, "150 K": 0.504, "200 K": 0.589, "250 K": 0.65, "300 K": 0.698, "400 K": 0.766, "500 K": 0.811, "600 K": 0.842}}, "dielectric_response": {"method": "Perturbation theory in r²SCAN+rVV10 by our DFT code, on a shifted 2×2×2 mesh, with the ions' part from the harmonic modes at Γ. One soft mode can dominate that part in a cell.", "known_error": "These weren't themselves checked against measurements. In 356 oxide cells both constants were a median 2% above those of a method in VASP, whose static constant erred by about 25% against measured oxides. That one was 1.6 to 1.8 times too high for five of nine films with much La or Zr, and only 0.4 to 0.6 of the four highest measured constants, those of Nb₂O₅, SrTa₂O₆, LaLuO₃ and a bismuth borate.", "electronic_dielectric_constant": 2.19, "static_dielectric_constant": 3.81, "mean_born_charges_e": {"B": 2.19, "Ge": 3.05, "O": -1.57, "Si": 3.27}}, "run_times": ["r²SCAN+rVV10 relaxation, perturbation theory with a field and Allen–Feldman sums in our DFT code (99 atoms): 440 s on 16 vCPUs (AMD EPYC)."]}